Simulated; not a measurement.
{"formula": "B2TeO5", "space_group": "C2/c", "property": "relaxed structure and formation energy", "method": {"name": "r²SCAN+rVV10", "program": "dft", "known_error": "On layered crystals in our tests, it missed measured formation enthalpies by 0.08 eV per atom and volumes by 1.9% on average. Its competing phases and elements may have used any of our builds. Put on one zero, their energies agreed within 0.13 meV per atom in nine of ten, but about one magnetic run in fifty ended in another state."}, "notes": ["The values with spin–orbit coupling rest on a further run, with no atom moved. All the others leave it out.", "The hull is built from a list of measured and predicted phases of these elements, in the same method. Most of those were relaxed by a learned potential and then loosely by DFT, which in a few left the potential's cell as it was.", "A label such as B1 counts that element's sites, in the structure's order.", "Our list of phases has no other structure of this formula, so none was compared.", "The relaxed crystal is itself among the listed phases, one from the Materials Project.", "The gap in r²SCAN+rVV10 is typically 20 to 30% too narrow, by our tests."], "values": {"formation_energy_eV_per_atom": -1.946, "energy_above_hull_meV_per_atom": 90, "cohesive_energy_eV_per_atom": 5.62, "band_gap_eV": 3.97, "gap_is_direct": true, "least_direct_gap_eV": 3.97, "density_g_per_cm3": 3.65, "volume_Å3_per_atom": 13.02, "magnetic_order": "none", "formation_energy_with_spin_orbit_eV_per_atom": -1.938, "band_gap_with_spin_orbit_eV": 3.95, "least_direct_gap_with_spin_orbit_eV": 3.95, "dimensions_of_bonding": 2, "is_polar": false, "nearest_neighbours_Å": {"B–O": 1.35, "Te–O": 1.93}, "neighbours": {"B1 and B2": "3 O at 1.35 to 1.41 Å", "Te": "4 O (2 at 1.93, 1 at 2.01 and 1 at 2.05 Å)", "O1, O3, O4 and O5": "1 B at 1.36 to 1.38 Å and 1 Te at 1.93 to 2.05 Å (B–O–Te 117 to 134°)", "O2": "2 B at 1.35 and 1.41 Å (123° apart)"}, "lowest_mixture_of_other_formulas": [{"formula": "B4TeO8", "space_group": "C2/c", "share_of_atoms": 0.812, "formation_energy_eV_per_atom": -2.248, "structure_is_by_analogy": true}, {"formula": "TeO2", "space_group": "P4_32_12", "share_of_atoms": 0.188, "formation_energy_eV_per_atom": -1.121, "structure_is_from": "the Materials Project"}], "energy_above_that_mixture_meV_per_atom": 90}, "structure": {"cell": {"a": 9.459, "b": 10.021, "c": 9.018, "beta": 102.92}, "sites": [["B", "8f", 0.1142, 0.2142, 0.1539], ["B", "8f", 0.17, 0.4152, 0.0294], ["Te", "8f", 0.1856, 0.0879, 0.6384], ["O", "8f", 0.0771, 0.0857, 0.115], ["O", "8f", 0.0911, 0.3027, 0.0299], ["O", "8f", 0.1502, 0.4887, 0.8969], ["O", "8f", 0.1735, 0.2564, 0.2972], ["O", "8f", 0.2235, 0.0407, 0.8509]], "relaxed_in": "r²SCAN+rVV10", "before_relaxation": {"source": "a calculated one from the Alexandria database", "space_group": "C2/c", "cell": {"a": 11.254, "b": 10.105, "c": 9.218, "beta": 109.77}, "sites": [["B", "8f", 0.1306, 0.2259, 0.1464], ["B", "8f", 0.1852, 0.415, 0.0163], ["Te", "8f", 0.1825, 0.0747, 0.638], ["O", "8f", 0.0852, 0.0996, 0.1093], ["O", "8f", 0.1079, 0.3119, 0.0188], ["O", "8f", 0.1732, 0.4729, 0.8754], ["O", "8f", 0.1961, 0.267, 0.2926], ["O", "8f", 0.2183, 0.0361, 0.857]]}}, "notes_on_the_results": {"notes": ["DFT reaches this structure both by itself and after a learned potential has taken the relaxation's first steps. No distortion of lower symmetry was looked for, except any that an order of spins or orbitals brings, so the crystal may be unstable against one.", "Through its 3 O, each B shares corners with 1 B (B–O–B 123°) and 2 Te. Through its 4 O, Te shares corners with 4 B.", "The strongest bonds, judged by their lengths, form layers, and the shortest contact between those is O–O at 2.83 Å.", "The formation energy is relative to α-rhombohedral B, trigonal Te and O₂ molecules.", "No moments survive from a start with parallel spins.", "The band gap is direct, at a point near k = (0.76, 0.01, −0.64). Here k is in the reciprocal axes of the conventional cell."]}, "run_times": {"relaxation_and_ground_state": ["The learned potential PET-MAD, first guess at the structure, which DFT may not use (32 atoms): 20 s on 4 vCPUs (AMD EPYC).", "r²SCAN+rVV10 single point, 2 runs (32 atoms, spin-polarised): 9 s (24 k-points) and 9 s (18 k-points) on 16 vCPUs (AMD EPYC).", "r²SCAN+rVV10 single point (32 atoms, 18 k-points): 10 s on 4 vCPUs (AMD EPYC).", "r²SCAN+rVV10 relaxation, 5 runs (32 atoms): from 6 s (24 k-points, 2 steps) to 22 s (24 k-points, 14 steps) on 16 vCPUs (AMD EPYC), summing to 76 s.", "r²SCAN+rVV10 single point with band energies, 3 runs (32 atoms, 24 k-points): from 10 s (bands at 26 k-points) to 17 s (bands at 80 k-points) on 16 vCPUs (AMD EPYC), summing to 43 s.", "r²SCAN+rVV10+SOC single point with band energies (32 atoms, 18 k-points, bands at 14 k-points): 21 s on 16 vCPUs (AMD EPYC).", "Together these used 44 vCPU-minutes."]}}